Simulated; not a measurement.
{"formula": "TiAl3", "space_group": "Pm-3m", "property": "electric field gradients and quadrupole couplings", "method": {"name": "r²SCAN", "program": "dft", "known_error": "In our tests on 74 crystals, 83 quadrupole couplings of various elements lay typically 10% from the measured ones, and within 25% four times in five, though small ones can be far off."}, "notes": ["The gradients are for atoms at rest. Vzz is the tensor's principal value of largest size. A coupling is the size of eQVzz/h, for the isotope's tabulated quadrupole moment Q (Stone, IAEA, INDC(NDS)-0833, 2021)."], "caution": "The crystal's structure or ground state is in some doubt; see the notes after the results.", "values": {"sites": {"Ti": {"Vzz_1e21_V_per_m2": 0.0}, "Al": {"Vzz_1e21_V_per_m2": 1.74, "asymmetry": 0.0, "Vzz_axis": "along ⟨100⟩", "isotope": "27Al", "quadrupole_coupling_size_MHz": 6.18, "highest_NQR_line_MHz": 1.85}}}, "structure": {"cell": {"a": 3.956}, "sites": [["Ti", "1a", 0, 0, 0], ["Al", "3c", 0, 0.5, 0.5]], "relaxed_in": "r²SCAN", "starting_structure": "a calculated one from the Materials Cloud three-dimensional crystals database, as copied in the data set Massive Atomic Diversity"}, "ground_state": {"method": "r²SCAN", "program": "dft", "energy_above_hull_meV_per_atom": 33, "magnetic_order": "none"}, "notes_on_the_results": {"notes": ["By Löwdin's projections, Al's p orbital along the axis of Vzz holds 0.67 electrons, and the two across it 0.80 each on average. These counts move charge from anions to cations, so they compare only between sites with like neighbours, and to about 0.03 electron. So small an imbalance says little about the gradient.", "The remaining notes are on the crystal's structure and ground state.", "The crystal lies 33 meV per atom above another structure of this formula, in space group I4/mmm."]}, "run_times": {"this_property": ["r²SCAN single point with electric field gradients, 2 runs (4 atoms): 8 s (6,912 k-points) and 14 s (16,000 k-points) on 4 vCPUs (Intel Xeon).", "r²SCAN single point (4 atoms, 3,456 k-points): 5 s on 4 vCPUs (AMD EPYC).", "Together these used 1.8 vCPU-minutes."]}}